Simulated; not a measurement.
{"formula": "Cs3Rb4NaI8", "space_group": "R-3m", "property": "Bader charges", "method": {"name": "r²SCAN+rVV10, with Bader's analysis of the density", "program": "our DFT code", "known_error": "In our tests on over 100 crystals, our DFT code's and VASP's mean charges of an element differed by 0.01 e in the median, and by about 0.3 e at most, in perchlorates, where our DFT code's match a calculation with all the electrons."}, "notes": ["A Bader charge is not an oxidation state: in a salt it's usually smaller, and in an alloy it also counts how the atoms share the space.", "Our own script averages the atoms' charges, and gives any maximum of the density on a bond between two like atoms of a non-metal or metalloid to those atoms.", "The values leave out spin–orbit coupling.", "The remaining notes are on the crystal's structure and ground state.", "The gap of a halide in r²SCAN+rVV10 is typically 25 to 35% too narrow, by our tests.", "With spin–orbit coupling a gap in r²SCAN+rVV10 is usually too narrow, so it needn't be nearer the real one than the gap without."], "structure": {"cell": {"a": 10.42, "c": 25.47}, "sites": [["Cs", "9d", 0.5, 0, 0.5], ["Rb", "3a", 0, 0, 0], ["Rb", "9e", 0.5, 0, 0], ["Na", "3b", 0, 0, 0.5], ["I", "6c", 0, 0, 0.2553], ["I", "18h", 0.1552, 0.8448, 0.5824]], "relaxed_in": "r²SCAN+rVV10", "starting_structure": "a calculated one from the Alexandria database"}, "values": {"mean_charges_e": {"Cs": 0.8, "Rb": 0.83, "Na": 0.9, "I": -0.83}, "mean_basin_volumes_Å3": {"Cs": 40.9, "Rb": 31.2, "Na": 12.7, "I": 64.5}}, "ground_state": {"method": "r²SCAN+rVV10", "program": "our DFT code", "energy_above_hull_meV_per_atom": 43, "magnetic_order": "none"}, "notes_on_the_results": {"notes": ["The basins leave out 3% of the cell, where the density is under 0.001 electrons per bohr³.", "The remaining notes are on the crystal's structure and ground state.", "The crystal's relaxation began in space group C2/m with 16 atoms in the primitive cell, and ended within 0.03 Å of the higher symmetry of space group R-3m."]}, "run_times": {"this_property": ["Our DFT code, r²SCAN+rVV10 single point with Bader charges (16 atoms, 48 k-points): 24 s on 16 vCPUs (Intel Xeon)."]}}